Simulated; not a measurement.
{"material": "amorphous Hf₀.₆Al₀.₄O₁.₈ on monolayer MoTe₂", "family": "amorphous insulators on monolayer channels", "design": {"channel": "MoTe2", "host": "Hf", "guest": "Al", "share": 0.4, "nitrogen": 0}, "what": "one periodic stack of amorphous Hf₀.₆Al₀.₄O₁.₈ and monolayer MoTe₂, with two interfaces", "formula": "Al20Hf30Mo12H8O94Te24", "method": "A stack is periodic, with one perfect trigonal prismatic sheet of 12 formula units between the two faces of a film of the insulator. The film was melted and quenched alone by the learned potential PET-MAD, with every mass set to 25 u, and four hydrogens on each face, which extra anions balance (two H₂O in an oxide). Restraints kept it within 21 Å, the anions apart, and each hydrogen on an anion near its face. That potential, with D3's dispersion, laid the sheet on the film and set the stack's height. Then r²SCAN+rVV10 relaxed its atoms for up to about eight steps at Γ, and r²SCAN at one other k-point lined up the sheet and the film's middle by the potentials at their atoms. The insulator's edges are medians over 6 cells of the glass alone, which PET-MAD quenched and r²SCAN relaxed. They are from PBE0 with 1/ε∞ of exact exchange, in one snapshot of PET-MAD's zero-point and 300 K vibrations. The sheet is cut from the 2H crystal, as r²SCAN+rVV10 relaxes that. Its edges are the free sheet's in HSE06, each moved as spin–orbit coupling moves r²SCAN's. The code is our DFT code, but for the crystal, the spin–orbit shifts and the glass's ε∞, which are VASP's.", "check_against_measurements": {"summary": "This method failed its check, against 20 barriers for holes by photoemission on MoS₂ and WS₂ of one or more layers. A change of insulator was 1.31 eV off (root mean square), where 0.5 was allowed and predicting no change gives 1.28. The values were 1.0 eV off, and the worst, one each of TiO₂ and ZnO, 2.5 eV. Three changes of channel on silica were 0.95 eV off, against 0.57. Six conduction edges by internal photoemission were from 0.4 eV too low to 1.4 eV too high. These figures are from before hydrogen was tethered to the anions in the melt. The channel's gap, which the barrier for electrons subtracts, is unchecked, as are the density, the permittivity and the bonds.", "properties": {}}, "caveats": ["The barriers rest on the dipoles of the film's faces, which the potential and the assumed amount of hydrogen set, and the standard errors leave that out. The potential feels no long-range field, and nothing keeps a film unpolarised. So a stack's barriers are for the film's middle, between faces whose own can differ by 2 eV. An insulator that is grown on a sheet may meet it quite differently, and its screening of the sheet's gap isn't included.", "A stack has a gap if r²SCAN gives it over 0.3 eV at its one k-point. The others are averaged in, and the mean is unsound if they are the majority.", "By our own rule, a cell is partly crystallised if its cations' strongest Bragg peak is over half a perfect crystal's. Glassy ones have 0.15 to 0.4 of it, and some lie between.", "The hybrid's gaps of these glasses can miss those of real films by about 2 eV either way. Silica's is 9.9 eV against a measured 8.9 (Afanas'ev and Stesmans, 2000).", "The quick quench leaves defects in some films, such as molecules of water, or silicon with under four anions."], "this_stack": {"electron_barrier_ev": 2.245, "hole_barrier_ev": 2.959, "r2scan_gap_at_one_k_point_ev": 1.506}, "mean_of_all_stacks": {"electron_barrier_ev": 1.986, "hole_barrier_ev": 3.224, "percent_with_a_gap": 100.0}, "partly_crystallised": false, "strongest_bragg_peak_of_the_cations": 0.182, "closest_pair_across_without_hydrogen": {"atoms": "Te–O", "angstrom": 3.11}, "hydrogens_on_no_anion": 0, "oxygens_with_two_or_more_hydrogens": 1, "quench_ps": 13.8, "structure_from_learned_potential": {"lattice_angstrom": [[12.271, 0.0, 0.0], [-6.135, 10.627, 0.0], [0.0, 0.0, 26.233]], "sites_fractional": [["Mo", 0.1413, 0.6488, 0.0659], ["Te", 0.8061, 0.3134, 0.997], ["Te", 0.8099, 0.3185, 0.1324], ["Mo", 0.3101, 0.9824, 0.0673], ["Te", 0.9765, 0.6499, 0.9964], ["Te", 0.9739, 0.6485, 0.1337], ["Mo", 0.1413, 0.1488, 0.066], ["Te", 0.808, 0.816, 0.9981], ["Te", 0.8093, 0.8155, 0.1348], ["Mo", 0.3075, 0.4823, 0.0664], ["Te", 0.9734, 0.146, 0.9977], ["Te", 0.9757, 0.1507, 0.1347], ["Mo", 0.4711, 0.8125, 0.0694], ["Te", 0.1424, 0.483, 0.9966], ["Te", 0.1403, 0.4816, 0.1341], ["Mo", 0.4747, 0.3155, 0.0662], ["Te", 0.1454, 0.9826, 0.9982], ["Te", 0.1413, 0.9825, 0.1344], ["Mo", 0.6411, 0.6495, 0.0667], ["Te", 0.3081, 0.316, 0.9976], ["Te", 0.3076, 0.3152, 0.1344], ["Mo", 0.8083, 0.9822, 0.0675], ["Te", 0.474, 0.6502, 0.9988], ["Te", 0.474, 0.6461, 0.1361], ["Mo", 0.6398, 0.1494, 0.0672], ["Te", 0.3098, 0.8158, 0.9984], ["Te", 0.3046, 0.8139, 0.1363], ["Mo", 0.8084, 0.4838, 0.0646], ["Te", 0.4744, 0.1483, 0.9979], ["Te", 0.4751, 0.1505, 0.1357], ["Mo", 0.9757, 0.8159, 0.0658], ["Te", 0.64, 0.483, 0.9972], ["Te", 0.6426, 0.4825, 0.134], ["Mo", 0.9756, 0.3156, 0.065], ["Te", 0.635, 0.9775, 0.0024], ["Te", 0.6418, 0.9835, 0.1362], ["Al", 0.5455, 0.9006, 0.7052], ["O", 0.0574, 0.3025, 0.4531], ["O", 0.5421, 0.5021, 0.5606], ["O", 0.9445, 0.398, 0.6759], ["O", 0.2937, 0.3229, 0.7322], ["Al", 0.1662, 0.9477, 0.6284], ["Hf", 0.8316, 0.2128, 0.7057], ["O", 0.2632, 0.3862, 0.3975], ["O", 0.9158, 0.8436, 0.7287], ["O", 0.4704, 0.5377, 0.7992], ["Al", 0.3334, 0.6669, 0.663], ["O", 0.8158, 0.4688, 0.3272], ["Al", 0.1423, 0.2398, 0.4178], ["O", 0.7315, 0.2254, 0.5309], ["O", 0.8902, 0.3113, 0.3614], ["Hf", 0.0123, 0.3786, 0.827], ["O", 0.5208, 0.0331, 0.5802], ["O", 0.0074, 0.9731, 0.8946], ["O", 0.3766, 0.6498, 0.4301], ["O", 0.2469, 0.185, 0.4352], ["Hf", 0.6708, 0.3022, 0.4737], ["O", 0.045, 0.2499, 0.6631], ["Hf", 0.5547, 0.7214, 0.8126], ["Hf", 0.8301, 0.6657, 0.7651], ["O", 0.6895, 0.1729, 0.4255], ["O", 0.9596, 0.2524, 0.7621], ["O", 0.9402, 0.6614, 0.8155], ["O", 0.6708, 0.4968, 0.7537], ["O", 0.1009, 0.5408, 0.3968], ["O", 0.9576, 0.3774, 0.5667], ["O", 0.4319, 0.9753, 0.3047], ["O", 0.1251, 0.0707, 0.6209], ["O", 0.027, 0.5076, 0.7726], ["O", 0.446, 0.6212, 0.6636], ["O", 0.6926, 0.9534, 0.5509], ["Hf", 0.5437, 0.1622, 0.757], ["O", 0.6398, 0.8158, 0.4606], ["Hf", 0.5049, 0.8567, 0.5675], ["Hf", 0.3478, 0.3725, 0.5566], ["Al", 0.0798, 0.9504, 0.7352], ["O", 0.8259, 0.0293, 0.6949], ["O", 0.1928, 0.9129, 0.4493], ["O", 0.8076, 0.2653, 0.844], ["O", 0.4461, 0.793, 0.8334], ["Hf", 0.9103, 0.5091, 0.5463], ["O", 0.8314, 0.2691, 0.2552], ["O", 0.8392, 0.0853, 0.4674], ["Hf", 0.2021, 0.2373, 0.6645], ["Hf", 0.2065, 0.5043, 0.4399], ["O", 0.7654, 0.0141, 0.8108], ["Al", 0.3706, 0.0132, 0.5696], ["O", 0.7428, 0.043, 0.9012], ["O", 0.1169, 0.1053, 0.7209], ["Hf", 0.1662, 0.0115, 0.8572], ["O", 0.7434, 0.7867, 0.6301], ["Hf", 0.9105, 0.0481, 0.867], ["O", 0.5042, 0.2952, 0.4687], ["O", 0.4318, 0.9749, 0.4101], ["O", 0.9952, 0.7996, 0.621], ["Hf", 0.8085, 0.9222, 0.7553], ["Hf", 0.374, 0.9047, 0.8261], ["Al", 0.0698, 0.0855, 0.5587], ["Al", 0.4622, 0.2338, 0.6413], ["O", 0.5575, 0.073, 0.8263], ["O", 0.0663, 0.5999, 0.6021], ["O", 0.0603, 0.533, 0.8659], ["O", 0.6144, 0.5119, 0.6603], ["Al", 0.8676, 0.7992, 0.5901], ["O", 0.1778, 0.9209, 0.6943], ["O", 0.3496, 0.4524, 0.4892], ["Hf", 0.0761, 0.3975, 0.6229], ["Al", 0.3451, 0.9397, 0.4645], ["Al", 0.8024, 0.3228, 0.3101], ["O", 0.9519, 0.6689, 0.4162], ["O", 0.6332, 0.242, 0.3288], ["Hf", 0.7183, 0.4367, 0.6789], ["Al", 0.6648, 0.1759, 0.5918], ["Al", 0.2338, 0.0835, 0.4872], ["O", 0.619, 0.278, 0.6213], ["O", 0.1799, 0.5678, 0.508], ["O", 0.2212, 0.8797, 0.5813], ["O", 0.7269, 0.296, 0.728], ["O", 0.2321, 0.3924, 0.6019], ["Hf", 0.5753, 0.0768, 0.3679], ["Hf", 0.8448, 0.1504, 0.3948], ["O", 0.3744, 0.8023, 0.7026], ["O", 0.7373, 0.4654, 0.5175], ["O", 0.8965, 0.4078, 0.4728], ["O", 0.2225, 0.1822, 0.8319], ["Hf", 0.1278, 0.2194, 0.7818], ["O", 0.7738, 0.1517, 0.628], ["O", 0.7372, 0.7525, 0.7955], ["Hf", 0.776, 0.9814, 0.6202], ["O", 0.3802, 0.9845, 0.7567], ["O", 0.5825, 0.5515, 0.4581], ["Al", 0.9835, 0.6569, 0.6469], ["Hf", 0.1975, 0.7096, 0.55], ["O", 0.4957, 0.2681, 0.8021], ["O", 0.5871, 0.8865, 0.6403], ["O", 0.365, 0.0646, 0.5075], ["Hf", 0.0106, 0.8079, 0.4653], ["Al", 0.0671, 0.635, 0.8164], ["O", 0.112, 0.6909, 0.694], ["O", 0.2118, 0.7617, 0.7911], ["Al", 0.245, 0.8315, 0.7253], ["O", 0.3748, 0.3066, 0.6266], ["O", 0.37, 0.8484, 0.5124], ["Al", 0.7033, 0.0957, 0.8429], ["O", 0.0037, 0.1203, 0.3844], ["O", 0.8375, 0.529, 0.6133], ["Hf", 0.4795, 0.3929, 0.7629], ["Hf", 0.7989, 0.9116, 0.4928], ["O", 0.7055, 0.0325, 0.3531], ["O", 0.0145, 0.2271, 0.8618], ["O", 0.5022, 0.2703, 0.7058], ["Hf", 0.4957, 0.6501, 0.4776], ["O", 0.6076, 0.828, 0.7455], ["O", 0.7276, 0.4153, 0.4145], ["O", 0.5117, 0.6974, 0.5531], ["Hf", 0.9248, 0.5022, 0.4005], ["O", 0.3335, 0.7302, 0.602], ["Al", 0.6676, 0.5581, 0.5148], ["O", 0.0823, 0.9798, 0.5147], ["O", 0.0055, 0.1888, 0.5535], ["O", 0.2896, 0.9566, 0.8768], ["Al", 0.064, 0.5327, 0.7095], ["O", 0.973, 0.0343, 0.7977], ["O", 0.2379, 0.1976, 0.5349], ["O", 0.9009, 0.9534, 0.5711], ["O", 0.5162, 0.3891, 0.3634], ["O", 0.7879, 0.7176, 0.5324], ["O", 0.9049, 0.8837, 0.444], ["O", 0.3504, 0.0814, 0.6245], ["O", 0.8769, 0.5983, 0.7021], ["O", 0.19, 0.5294, 0.6775], ["O", 0.6248, 0.0633, 0.7203], ["O", 0.6387, 0.7815, 0.883], ["O", 0.1875, 0.4065, 0.8053], ["Hf", 0.4252, 0.3741, 0.4264], ["O", 0.023, 0.6855, 0.5182], ["O", 0.1232, 0.9255, 0.7945], ["Hf", 0.5754, 0.6249, 0.6224], ["Al", 0.6568, 0.3914, 0.3548], ["Hf", 0.9213, 0.2535, 0.5091], ["H", 0.3486, 0.9178, 0.3176], ["H", 0.4248, 0.0088, 0.2725], ["H", 0.7958, 0.275, 0.2235], ["H", 0.981, 0.0342, 0.3942], ["H", 0.6871, 0.9508, 0.903], ["H", 0.2762, 0.4694, 0.8035], ["H", 0.7642, 0.3125, 0.8465], ["H", 0.6944, 0.7503, 0.8916]]}, "structure_after_r2scan": {"lattice_angstrom": [[12.271, 0.0, 0.0], [-6.135, 10.627, 0.0], [0.0, 0.0, 26.233]], "sites_fractional": [["Mo", 0.1031, 0.5976, 0.0628], ["Te", 0.7703, 0.2651, 0.9946], ["Te", 0.7722, 0.2659, 0.1295], ["Mo", 0.2767, 0.9311, 0.0639], ["Te", 0.9391, 0.5984, 0.9929], ["Te", 0.9383, 0.5972, 0.1323], ["Mo", 0.1052, 0.0977, 0.0626], ["Te", 0.7722, 0.7624, 0.9956], ["Te", 0.7726, 0.7633, 0.1321], ["Mo", 0.2726, 0.4297, 0.0628], ["Te", 0.9368, 0.0952, 0.995], ["Te", 0.9391, 0.0981, 0.1317], ["Mo", 0.4325, 0.7572, 0.065], ["Te", 0.1056, 0.431, 0.994], ["Te", 0.1043, 0.4298, 0.1308], ["Mo", 0.4371, 0.2615, 0.0631], ["Te", 0.11, 0.9302, 0.9959], ["Te", 0.1066, 0.9311, 0.131], ["Mo", 0.6033, 0.5978, 0.0637], ["Te", 0.272, 0.2631, 0.9936], ["Te", 0.2711, 0.2628, 0.1315], ["Mo", 0.7724, 0.9295, 0.0639], ["Te", 0.4374, 0.5968, 0.9944], ["Te", 0.4363, 0.5933, 0.1332], ["Mo", 0.603, 0.0982, 0.0636], ["Te", 0.2717, 0.7628, 0.9945], ["Te", 0.2685, 0.7614, 0.1329], ["Mo", 0.7737, 0.4344, 0.0625], ["Te", 0.4393, 0.097, 0.9937], ["Te", 0.4393, 0.0981, 0.133], ["Mo", 0.939, 0.7619, 0.0632], ["Te", 0.6038, 0.4313, 0.9948], ["Te", 0.6047, 0.4304, 0.1312], ["Mo", 0.938, 0.263, 0.0622], ["Te", 0.5981, 0.9246, 0.9987], ["Te", 0.6034, 0.9295, 0.1319], ["Al", 0.5535, 0.913, 0.7056], ["O", 0.0743, 0.319, 0.4562], ["O", 0.5418, 0.5088, 0.5601], ["O", 0.9547, 0.4086, 0.6781], ["O", 0.2948, 0.3275, 0.7406], ["Al", 0.1697, 0.9547, 0.6297], ["Hf", 0.834, 0.2253, 0.7076], ["O", 0.2767, 0.4012, 0.3967], ["O", 0.9219, 0.8506, 0.7269], ["O", 0.4873, 0.5585, 0.8019], ["Al", 0.3444, 0.6779, 0.6627], ["O", 0.8325, 0.4896, 0.328], ["Al", 0.1567, 0.2572, 0.4191], ["O", 0.7406, 0.2385, 0.5313], ["O", 0.9043, 0.3292, 0.3613], ["Hf", 0.0115, 0.3791, 0.8303], ["O", 0.5296, 0.0495, 0.582], ["O", 0.9908, 0.9595, 0.8951], ["O", 0.3912, 0.668, 0.432], ["O", 0.2592, 0.2011, 0.4373], ["Hf", 0.6831, 0.3155, 0.4733], ["O", 0.0727, 0.2692, 0.6608], ["Hf", 0.572, 0.7424, 0.8134], ["Hf", 0.8373, 0.6749, 0.7652], ["O", 0.7048, 0.1897, 0.4244], ["O", 0.9649, 0.2601, 0.7624], ["O", 0.9452, 0.6619, 0.8144], ["O", 0.6758, 0.51, 0.7513], ["O", 0.1153, 0.5528, 0.3956], ["O", 0.9676, 0.3892, 0.5668], ["O", 0.4509, 0.9906, 0.3023], ["O", 0.1274, 0.076, 0.6241], ["O", 0.0428, 0.5127, 0.7748], ["O", 0.459, 0.635, 0.6625], ["O", 0.7036, 0.9721, 0.5512], ["Hf", 0.5426, 0.1728, 0.7566], ["O", 0.6539, 0.8297, 0.4611], ["Hf", 0.5156, 0.8745, 0.5686], ["Hf", 0.3483, 0.3907, 0.5571], ["Al", 0.0846, 0.9517, 0.7371], ["O", 0.838, 0.0476, 0.6944], ["O", 0.2074, 0.9284, 0.4494], ["O", 0.8067, 0.2765, 0.8378], ["O", 0.4632, 0.8131, 0.8359], ["Hf", 0.9225, 0.5221, 0.5459], ["O", 0.8554, 0.2975, 0.255], ["O", 0.8501, 0.1003, 0.4658], ["Hf", 0.2086, 0.2362, 0.673], ["Hf", 0.2216, 0.5208, 0.4401], ["O", 0.7593, 0.0182, 0.808], ["Al", 0.3802, 0.032, 0.5726], ["O", 0.7389, 0.0676, 0.9003], ["O", 0.1192, 0.1069, 0.7274], ["Hf", 0.1536, 0.9984, 0.8615], ["O", 0.7532, 0.8057, 0.6342], ["Hf", 0.886, 0.028, 0.8688], ["O", 0.517, 0.3076, 0.4671], ["O", 0.4494, 0.002, 0.4119], ["O", 0.0033, 0.8074, 0.622], ["Hf", 0.8161, 0.9317, 0.7527], ["Hf", 0.3796, 0.915, 0.8273], ["Al", 0.0765, 0.0943, 0.5614], ["Al", 0.4683, 0.2578, 0.6408], ["O", 0.5571, 0.0866, 0.8255], ["O", 0.08, 0.6103, 0.6026], ["O", 0.0597, 0.5354, 0.8679], ["O", 0.6253, 0.5254, 0.6557], ["Al", 0.8728, 0.8078, 0.5939], ["O", 0.1854, 0.929, 0.6954], ["O", 0.3615, 0.4674, 0.4874], ["Hf", 0.0886, 0.4154, 0.623], ["Al", 0.3598, 0.9598, 0.4659], ["Al", 0.8185, 0.3439, 0.3097], ["O", 0.9713, 0.6845, 0.4172], ["O", 0.6496, 0.2623, 0.3293], ["Hf", 0.7261, 0.4506, 0.6789], ["Al", 0.6734, 0.1932, 0.5927], ["Al", 0.2451, 0.1025, 0.49], ["O", 0.6233, 0.2937, 0.6212], ["O", 0.187, 0.587, 0.5056], ["O", 0.2343, 0.8945, 0.5838], ["O", 0.7274, 0.3077, 0.7273], ["O", 0.2445, 0.4449, 0.5893], ["Hf", 0.5878, 0.0951, 0.3666], ["Hf", 0.8552, 0.1664, 0.3934], ["O", 0.3832, 0.8128, 0.7027], ["O", 0.7473, 0.4758, 0.5184], ["O", 0.9084, 0.4218, 0.473], ["O", 0.2153, 0.1714, 0.8393], ["Hf", 0.1226, 0.2149, 0.7912], ["O", 0.782, 0.1698, 0.6296], ["O", 0.7473, 0.7644, 0.7942], ["Hf", 0.7888, 0.0003, 0.6201], ["O", 0.3821, 0.9931, 0.757], ["O", 0.5946, 0.5639, 0.4591], ["Al", 0.9933, 0.6645, 0.6477], ["Hf", 0.2102, 0.7251, 0.5507], ["O", 0.505, 0.2838, 0.8031], ["O", 0.5994, 0.9056, 0.6407], ["O", 0.3744, 0.0814, 0.5101], ["Hf", 0.0278, 0.8226, 0.4667], ["Al", 0.0747, 0.6395, 0.8177], ["O", 0.1189, 0.6979, 0.6957], ["O", 0.2207, 0.7672, 0.7919], ["Al", 0.2526, 0.8391, 0.7265], ["O", 0.3718, 0.3252, 0.6291], ["O", 0.3825, 0.8653, 0.513], ["Al", 0.7036, 0.1068, 0.8393], ["O", 0.0188, 0.1413, 0.3844], ["O", 0.8505, 0.537, 0.6139], ["Hf", 0.4852, 0.4071, 0.7652], ["Hf", 0.8101, 0.931, 0.4944], ["O", 0.7177, 0.0503, 0.3515], ["O", 0.9984, 0.2132, 0.8604], ["O", 0.5013, 0.2844, 0.7062], ["Hf", 0.5104, 0.6656, 0.4786], ["O", 0.6143, 0.8364, 0.7441], ["O", 0.7426, 0.4312, 0.4149], ["O", 0.5257, 0.716, 0.5534], ["Hf", 0.9399, 0.5168, 0.4007], ["O", 0.3457, 0.7445, 0.6023], ["Al", 0.672, 0.5634, 0.5174], ["O", 0.0972, 0.9924, 0.5174], ["O", 0.0016, 0.1889, 0.5556], ["O", 0.2867, 0.9531, 0.8785], ["Al", 0.0757, 0.5409, 0.7118], ["O", 0.9661, 0.0298, 0.8004], ["O", 0.2395, 0.2131, 0.5373], ["O", 0.9079, 0.9593, 0.5711], ["O", 0.5335, 0.4113, 0.3639], ["O", 0.7811, 0.7172, 0.5409], ["O", 0.9133, 0.8898, 0.4496], ["O", 0.3576, 0.1035, 0.6255], ["O", 0.8848, 0.61, 0.7021], ["O", 0.2028, 0.5416, 0.6794], ["O", 0.6298, 0.0748, 0.7221], ["O", 0.6873, 0.8298, 0.8802], ["O", 0.1891, 0.4006, 0.8177], ["Hf", 0.4397, 0.391, 0.4267], ["O", 0.0339, 0.7025, 0.5208], ["O", 0.1205, 0.9212, 0.7966], ["Hf", 0.5881, 0.643, 0.62], ["Al", 0.6734, 0.4124, 0.3552], ["Hf", 0.9318, 0.2659, 0.5098], ["H", 0.3697, 0.9198, 0.3107], ["H", 0.4554, 0.0041, 0.2659], ["H", 0.8159, 0.2878, 0.2225], ["H", 0.9992, 0.0549, 0.3897], ["H", 0.6769, 0.981, 0.9099], ["H", 0.2691, 0.4683, 0.8058], ["H", 0.766, 0.3256, 0.843], ["H", 0.7149, 0.7778, 0.8976]]}, "definitions": "The barrier for holes is the channel's valence edge less the insulator's, and that for electrons is the insulator's conduction edge less the channel's. By our own rule, the glass's valence edge passes over one filled level for every 20 anions, which in oxides usually puts it 0.2 to 0.7 eV under the highest, and with nitrogen can put it further. Its conduction edge passes over up to as many empty levels that are spread over fewer than ten atoms.", "run_times": ["r²SCAN and HSE06 on the channel in our DFT code, 2 runs (3 to 12 atoms): 17 to 235 s each on 16 vCPUs (AMD EPYC, Intel Xeon).", "melt, quench and vibrations of the glass with PET-MAD, 6 runs (112 atoms): 1,629 to 2,533 s each on 4 vCPUs (AMD EPYC).", "r²SCAN relaxation of the glass in our DFT code, 6 runs (112 atoms): 223 to 724 s each on 16 vCPUs (AMD EPYC, Intel Xeon).", "levels of the glass in our DFT code, once with HSE06 and twice with dielectric-dependent PBE0, 6 runs (112 atoms): 414 to 774 s each on 16 vCPUs (AMD EPYC, Intel Xeon).", "melt and quench of the film with PET-MAD, 16 runs (152 atoms): 2,379 to 5,106 s each on 4 vCPUs (AMD EPYC).", "relaxation of the sheet on the film with PET-MAD and D3, 16 runs (188 atoms): 574 to 881 s each on 4 vCPUs (AMD EPYC).", "r²SCAN+rVV10 relaxation of the stack in our DFT code, 16 runs (188 atoms): 121 to 443 s each on 16 vCPUs (AMD EPYC, Intel Xeon)."]}